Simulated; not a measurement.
{"formula": "Lu(SeO3)F", "space_group": "P2_1/c", "property": "refractive index and optical absorption", "method": {"name": "r²SCAN by independent particles, moved to HSE06's gap, without excitons, local fields, phonons or spin–orbit coupling", "program": "dft", "known_error": "In our tests on 54 crystals with direct gaps over 1.2 eV, it missed the refractive index measured below the gap by 3% on average, while Abbe numbers were about a quarter too high, and absorption near the edge was often only half the measured."}, "notes": ["Local fields, which are strong in a molecule or a molecular ion, would lower the index most along its bonds, and can halve the birefringence.", "r²SCAN puts lutetium's filled 4f level too high, so it may form the valence top here or mix into it, where a real crystal's doesn't.", "Coordinates of k are in the reciprocal axes of the conventional cell.", "The remaining notes are on the crystal's structure and ground state.", "The gap in r²SCAN is typically 20 to 30% too narrow, by our tests."], "values": {"refractive_index_at_long_wavelengths": 1.88, "electronic_permittivity": 3.52, "refractive_index_at_589_nm": 1.9, "refractive_index_at_589_nm_by_polarisation": {"at 20° from c": 1.82, "along b": 1.9, "at 12° from a": 1.98}, "birefringence_at_long_wavelengths": 0.153, "birefringence_at_589_nm": 0.161, "abbe_number": 45, "onset_of_direct_absorption_at_1_per_μm_eV": 6.05, "onset_above_band_gap_eV": 0.19, "onset_of_direct_absorption_at_10_per_μm_eV": 6.11, "direct_absorption_at_589_nm_per_μm": 0, "efficiency_of_an_ideal_solar_cell_0.5_μm_thick_by_direct_absorption_percent": 0.0}, "structure": {"cell": {"a": 6.493, "b": 6.845, "c": 7.071, "beta": 98.32}, "sites": [["Lu", "4e", 0.137, 0.1407, 0.3255], ["Se", "4e", 0.3538, 0.6195, 0.2897], ["O", "4e", 0.1746, 0.0302, 0.6476], ["O", "4e", 0.1773, 0.6923, 0.7788], ["O", "4e", 0.4813, 0.1853, 0.3619], ["F", "4e", 0.1625, 0.119, 0.0259]], "relaxed_in": "r²SCAN", "starting_structure": "a calculated one from the Materials Project"}, "ground_state": {"method": "r²SCAN", "program": "dft", "energy_above_hull_meV_per_atom": 6, "magnetic_order": "none"}, "notes_on_the_results": {"notes": ["Every transition is moved up by 1.06 eV, which makes the least direct gap 6.05 eV, as in HSE06. The band gap in HSE06 is 5.86 eV, and without phonons nothing is absorbed between the two.", "The transition across r²SCAN's least direct gap, at a point near k = (0.06, 0.38, 0.24), is weak: its Kane energy 2|p|²/m is 0.08 eV, as a mean over polarisations. The first transition at that point whose mean Kane energy is 1 eV or more lies 0.05 eV higher. But absorption is strong just above that gap, so the transition across the least direct gap doesn't describe the edge.", "Some polarisation reaches 1 per μm at 6.05 eV, and at 6.14 eV all of them do, a spread of 0.09 eV. The first polarisation lies along b and the last at 4° from a, 90° apart.", "Up to 13 eV, the mean ε₂, smoothed by 0.1 eV, has peaks of 3.6 at 7.7 eV, 4.2 at 9.6 eV and 4.1 at 11.7 eV.", "The onsets share the error of HSE06's gap. In our tests on crystals other than halides to which it gave 4 to 6 eV, HSE06 missed 14 measured band gaps by 0.4 eV on average, nearly always too narrow, and 28 edges of absorption by as much, either way."]}, "run_times": {"this_property": ["HSE06 single point with band energies (24 atoms, 3×3×3 k-mesh, bands at 10 k-points): 42 s on 16 vCPUs (AMD EPYC).", "r²SCAN single point with independent-particle optics (24 atoms, 60 k-points, 221 bands, k·p interpolation between the k-points): 3.0 min on 4 vCPUs (AMD EPYC).", "r²SCAN single point with independent-particle optics (24 atoms, 60 k-points, 1 k-point for the optics, 64 empty bands): 55 s on 4 vCPUs (AMD EPYC).", "Together these used 27 vCPU-minutes."]}}